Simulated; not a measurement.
{"formula": "MgCO3", "space_group": "R-3c", "property": "relaxed structure and ground state", "method": {"name": "LAK", "program": "VASP 6.6.1", "in_general": "The crystal is relaxed with density functional theory in VASP, a plane-wave PAW code, using LAK, a meta-GGA functional, with spin. DFT starts from a learned potential's guess (PET-MAD or PET-OMat) where that lies near the starting structure, and from the starting structure too where the guess goes far. A few collinear magnetic orders are tried wherever a moment survives, and the relaxation keeps the starting symmetry unless such an order lowers it. All this is at 0 K, for perfectly ordered crystals, without zero-point energy, spin–orbit coupling, a Hubbard U or long-range dispersion forces. VASP gives the energies, forces and stresses, and our own optimiser moves the atoms and the cell, with the stress corrected for the finite cutoff."}, "values": {"volume_Å3_per_atom": 9.28, "density_g_per_cm3": 3.02, "formation_energy_eV_per_atom": -2.237, "band_gap_eV": 5.92, "least_direct_gap_eV": 6.5, "magnetic_order": "none"}, "structure": {"cell": {"a": 4.634, "c": 14.975}, "sites": [["Mg", "6b", 0, 0, 0], ["C", "6a", 0, 0, 0.25], ["O", "18e", 0.2777, 0, 0.25]], "relaxed_in": "LAK", "starting_structure": "a measured one from the Crystallography Open Database", "before_relaxation": {"space_group": "R-3c", "cell": {"a": 4.635, "c": 15.019}, "sites": [["Mg", "6b", 0, 0, 0], ["C", "6a", 0, 0, 0.25], ["O", "18e", 0.2778, 0, 0.25]]}}, "measured": ["Measured at 297 K: a = 4.635 Å and c = 15.019 Å (Markgraf and Reeder, American Mineralogist 70, 590, 1985; COD 9000971). The relaxed volume is 0.3% smaller. In the measured cell, the relaxed fractional coordinates put every atom within 0.01 Å of its measured place."], "notes_on_the_results": {"notes": ["Relaxed MgCO₃: space group R-3c, 10 atoms in the primitive cell, 9.28 Å³ per atom, 3.02 g/cm³", "Neighbours: Mg has 6 O at 2.10 Å [MgO₆ octahedron]. C has 3 O at 1.29 Å. O has 1 C at 1.29 Å and 2 Mg at 2.10 Å. The shortest Mg–Mg distance is 3.66 Å.", "Formation energy: −2.237 eV per atom, from hcp Mg (space group P6_3/mmc), graphite (space group P6_3/mmc) and O₂ molecules.", "Magnetism: no moments survive from a start with parallel spins.", "Band gap (LAK): 5.92 eV, indirect, from a point near k = (0.31, 0.31, 0) to a point near k = (0, 0, 1). The least direct gap is 6.50 eV, at a point near k = (0.02, 0, 0.56). Here k is in the reciprocal axes of the conventional cell."]}, "run_times": {"this_calculation": ["VASP, LAK single point, 2 runs (10 atoms): 59 s (4×4×4 k-mesh, spin-polarised, light settings) and 67 s (245 k-points) on 4 vCPUs (AMD EPYC).", "The learned potential PET-OMat, finite-difference Hessian to precondition DFT's relaxation (10 atoms): 9 s on 4 vCPUs (AMD EPYC).", "VASP, LAK relaxation (10 atoms, 4×4×4 k-mesh, 3 steps): 2.0 min on 4 vCPUs (AMD EPYC).", "VASP, LAK single point with band energies (10 atoms, 100 k-points, bands at 132 k-points): 3.8 min on 4 vCPUs (AMD EPYC).", "Together these used 32 vCPU-minutes."]}}